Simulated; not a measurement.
{"formula": "LaPd9Cu3", "space_group": "C2/m", "property": "electric field gradients and quadrupole couplings", "method": {"name": "r²SCAN", "program": "our DFT code", "known_error": "In our tests on 74 crystals, 83 quadrupole couplings of various elements lay typically 10% from the measured ones, and within 25% four times in five, though small ones can be far off."}, "notes": ["The gradients are for atoms at rest. Vzz is the tensor's principal value of largest size. A coupling is the size of eQVzz/h, for the isotope's tabulated quadrupole moment Q (Stone, IAEA, INDC(NDS)-0833, 2021). A site's number counts its element's sites in the structure's order."], "caution": "Some of these results are doubtful; see the notes after them.", "values": {"sites": {"La": {"Vzz_1e21_V_per_m2": 0.49, "asymmetry": 0.2, "isotope": "139La", "quadrupole_coupling_size_MHz": 2.43, "highest_NQR_line_MHz": 0.518}, "Pd1": {"Vzz_1e21_V_per_m2": 2.39, "asymmetry": 0.72, "isotope": "105Pd", "quadrupole_coupling_size_MHz": 38.1, "highest_NQR_line_MHz": 10.6}, "Pd2": {"Vzz_1e21_V_per_m2": -3.09, "asymmetry": 0.44, "isotope": "105Pd", "quadrupole_coupling_size_MHz": 49.4, "highest_NQR_line_MHz": 14.3}, "Pd3": {"Vzz_1e21_V_per_m2": 2.15, "asymmetry": 0.41, "isotope": "105Pd", "quadrupole_coupling_size_MHz": 34.3, "highest_NQR_line_MHz": 9.99}, "Cu1": {"Vzz_1e21_V_per_m2": 1.86, "asymmetry": 0.54, "Vzz_axis": "at 58° to its shortest bond (to Pd)", "isotope": "63Cu", "quadrupole_coupling_size_MHz": 9.9, "highest_NQR_line_MHz": 5.18}, "Cu2": {"Vzz_1e21_V_per_m2": 2.01, "asymmetry": 0.35, "Vzz_axis": "at 56° to its shortest bond (to Cu)", "isotope": "63Cu", "quadrupole_coupling_size_MHz": 10.7, "highest_NQR_line_MHz": 5.46}}}, "structure": {"cell": {"a": 5.037, "b": 12.738, "c": 6.735, "beta": 110.37}, "sites": [["La", "2a", 0, 0, 0], ["Pd", "2c", 0, 0, 0.5], ["Pd", "8j", 0.1012, 0.3882, 0.2177], ["Pd", "8j", 0.1642, 0.1779, 0.3441], ["Cu", "2d", 0, 0.5, 0.5], ["Cu", "4e", 0.25, 0.25, 0]], "relaxed_in": "r²SCAN", "starting_structure": "a guess, made by putting other elements into another crystal's structure, and relaxing or resizing it with learned potentials"}, "ground_state": {"method": "r²SCAN", "program": "our DFT code", "energy_above_hull_meV_per_atom": 9, "magnetic_order": "none"}, "notes_on_the_results": {"notes": ["By Löwdin's projections, Cu1's d orbitals hold 9.75 electrons, and dxy + dx²−y² − (dxz + dyz)/2 − dz² is −0.02, with z along the axis of Vzz; Cu2's d orbitals hold 9.76 electrons, and dxy + dx²−y² − (dxz + dyz)/2 − dz² is −0.02, with z along the axis of Vzz. These counts move charge from anions to cations, so they compare only between sites with like neighbours, and to about 0.03 electron. A positive imbalance makes Vzz more positive, but uneven p orbitals, which aren't counted, often outweigh it.", "The gradient at Pd1, Pd2 and Pd3 is what is left of large parts that cancel. In our repeats of gradients over 0.3 × 10²¹ V/m² that passed our other checks, our DFT code's and VASP's sizes differed by over a quarter at 3 of 36 sites of Pd and 12 of 55 of Pt.", "At La, Pd1, Pd2 and Pd3, a coarser mesh of k-points may change the gradient by up to a quarter, or by 0.04 × 10²¹ V/m² where it is small."]}, "run_times": {"this_property": ["Our DFT code, r²SCAN single point with electric field gradients, 2 runs (13 atoms): 24 s (450 k-points) and 47 s (1,029 k-points) on 16 vCPUs (AMD EPYC).", "Our DFT code, r²SCAN single point (13 atoms, 450 k-points): 30 s on 16 vCPUs (AMD EPYC).", "Together these used 27 vCPU-minutes."]}}